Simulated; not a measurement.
{"formula": "Li3Mg2PdO6", "space_group": "C2/m", "property": "magnetocrystalline anisotropy and orbital moments", "method": {"name": "r²SCAN with spin–orbit coupling, by second variation with a local stand-in for r²SCAN's exchange–correlation kernel in the spins' response", "program": "dft", "known_error": "On 20 ferromagnetic metals in our tests, given their measured structures and orders, it had the measured easy direction for 15 and the anisotropy constant within a factor of two for 10, but another order can reverse its sign."}, "notes": ["These values belong to the calculated collinear order, which may well not be the real one, and another order would have others.", "The finest k-mesh has 3,360 points, with 71 empty bands and a smearing of 0.1 eV.", "An element's sites are numbered as they come in the structure.", "The remaining notes are on the crystal's structure and ground state.", "Without a U, r²SCAN can turn an insulating oxide or halide with moments into a metal.", "r²SCAN can give a metal moments that are too large, or that the real one lacks, and can choose the wrong order."], "structure": {"cell": {"a": 5.133, "b": 8.905, "c": 5.067, "beta": 109.69}, "sites": [["Li", "2a", 0, 0, 0], ["Li", "4g", 0, 0.3388, 0], ["Mg", "4h", 0, 0.1673, 0.5], ["Pd", "2d", 0, 0.5, 0.5], ["O", "4i", 0.2555, 0, 0.7319], ["O", "8j", 0.2383, 0.3394, 0.7341]], "relaxed_in": "r²SCAN", "starting_structure": "a calculated one from the Alexandria database"}, "values": {"anisotropy_constant_MJ_per_m3": null}, "ground_state": {"method": "r²SCAN", "program": "dft", "energy_above_hull_meV_per_atom": 38, "magnetic_order": "ferromagnetic"}, "notes_on_the_results": {"notes": ["None of the figures below is given as a value, since it is an oxide or a halide that comes out as a metal, which is often false and then spoils the anisotropy.", "Spin–orbit coupling is added to the collinear state by second variation. In r²SCAN the spin moments within atomic spheres are Pd 0.27, O1 0.12, O2 0.10 μB. The net spin moment gives μ₀M = 0.11 T.", "The easiest direction comes out as b. Spins along [401] cost 0.45 meV per magnetic atom more, and along [0.10 0 1], the hardest, 0.59. The barrier between the first two is K = 0.67 MJ/m³, to within about 0.18 from the k-points and their smearing.", "Orbital moments within atomic spheres, in second variation, with the spins along b and then along [401], and positive where parallel to the atom's spin: Pd 0.059 and 0.055; O1 0.003 and 0.007; O2 0.009 and 0.007 μB.", "The remaining notes are on the crystal's structure and ground state.", "The ground state's Fermi level lies about 0.4 eV below a gap of about 2.0 eV, with 1 hole between them for every 12 atoms."]}, "run_times": {"this_property": ["r²SCAN single point with force-theorem magnetic anisotropy, 2 runs (12 atoms, 420 k-points, spin-polarised): 65 s (3,360-point k-mesh for the non-self-consistent bands) and 71 s on 16 vCPUs.", "pymatgen, Ewald sums of magnetic dipoles: 1 s on 4 vCPUs (AMD EPYC).", "Together these used 36 vCPU-minutes."]}}